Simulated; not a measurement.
{"fragment": "F", "formula": "F", "covered_by": "F*, 15 in the cell, or 12.1 a nm²", "face": "tetragonal MoSi₂(112)", "about": "Part of a network of reactions for the thermal atomic layer deposition of MoSi2 on itself. The slab was cut from the crystal at rev-vdW-DF2's lattice (a = 3.215, c = 7.867 Å), and is 8.3 Å thick, with its lowest 57% of atoms held and Si outermost. In rev-vdW-DF2 it had the lowest surface energy of 19 endings of 9 low-index faces that aren't polar, each in its smallest cell, at chemical potentials midway between those of the film's equilibria with its two neighbouring solids. In rev-vdW-DF2's tests of this slab with Cl, CO and an adatom, a finer k-mesh than the energies' moved an energy of adsorption by up to 0.02 eV (1.8%), a wider cell (where the site was the same) by 0.03 eV (2.3%), and more held layers by 0.09 eV (7.4%), where the percentages are of those energies' mean size. Its outer atoms shift off their symmetric places, in patterns that lie within 0.02 eV a cell of one another. The film is taken to be this form of the crystal, though it may grow in another, or be amorphous.", "method": "Plane-wave PAW DFT in our DFT code. rev-vdW-DF2 made the structures and vibrations, from starts that learned potentials proposed, and r²SCAN+rVV10, optB88-vdW and RPBE are single points on those structures. optB88-vdW is close kin to rev-vdW-DF2, so their agreement shows little. RPBE has no dispersion, so it binds large fragments too weakly, to the slab and to each other. A star marks what is adsorbed. Energies are electronic, with no zero-point energy unless they say so. PET-MAD ran with D3 dispersion. The slab is Mo24Si60, with its lowest 48 atoms held, in a cell of 1.24 nm² by 25 Å, with a dipole correction. Its k-mesh is 2×2 shifted for structures and 3×3 for energies, which are extrapolated from a Gaussian smearing of 0.2 eV. Each energy had a search for lower electronic states. rev-vdW-DF2's also tested for a magnet, and the other methods have spin only where it found one. In a bond or a structure the slab's atoms are marked (s) and the layer's (l), and z is from the slab's highest atom under the layer alone. Atoms count as bonded within 1.22 times the sum of their covalent radii plus 0.1 Å, and hollows of different stacking aren't told apart. Wavenumbers are with the slab held still, so by the reduced mass the stretch of a bond to one of its atoms is too low, by up to about half where that atom is much the lighter. The layer is held still too, so the stretch of a heavy atom's bond to one of its light atoms can be several times too low. The layer's copies are spectators, and whatever the equation names is added to them. Every structure has that same count, which stay whole on the slab but are arranged anew, and its energy is taken against the layer alone, as its own search arranged it, which needn't be the lowest way. What is added can squeeze the spectators into the rest of a small cell, which can cost more than on a wide face at this coverage. Only a metal atom that is added, bare or in a complex, may bond to spectators, and not if one of its ligands is their like. Any other bond to one counts as another species, and so as another step. Whether such a layer would form, or last at a process's temperature, isn't tested here.", "the_layer_alone_in_rev-vdW-DF2": {"copies_by_their_bonds": {"F to 1 Si": 11, "F to 1 Mo and 1 Si": 4}, "it_rebuilds_the_face": "It moves atoms of the slab by up to about 1.6 Å."}, "known_errors": ["Against 9 binding energies of H, O and small molecules on Ru, Rh and Ir, derived from measurements, the mean absolute error was 0.33 eV (29% of the mean size) in rev-vdW-DF2, 0.49 (43%) in r²SCAN+rVV10, 0.33 (29%) in optB88-vdW and 0.29 (25%) in RPBE. In rev-vdW-DF2, all of them were too strong. RPBE's error is mostly that of NH₃ and two alkanes, which it binds too weakly or not at all. In rev-vdW-DF2, 7 differences between them of over 0.2 eV (0.61 on average) were 25% off, and 100% had the right sign. So rev-vdW-DF2 missed our pass mark (0.2 eV and 25%, with differences under 50% off and 85% right in sign). Trends between faces are barely tested. No measured case had a halogen, a precursor or a large ligand, or was on Mo or a compound.", "That check is of clean faces. Among spectators only two values were checked, water's binding among O on Ru and CO's barrier to burning among O on Rh (with 0.44 of a layer, against the measured 0.5), and the mean absolute error was 0.18 eV (20% of the mean size) in rev-vdW-DF2, 0.33 (37%) in r²SCAN+rVV10, 0.18 (21%) in optB88-vdW and 0.27 (30%) in RPBE. These are too few for a pass.", "A lower arrangement may exist. A fragment that is no step's reactant has seldom had such a start.", "Of 161 random states and tops on covered faces, a search twice as long from another seed found one lower by over 0.1 eV for 29 (18%), by 1.12 eV at most, and only a higher one for 25. It found one for 1 of the 2 that had none.", "In 14 random cases with no spin in the narrower cells, VASP's r²SCAN+rVV10 gave the saddles' heights over their two ends within 0.008 eV of this program's on average (1.0% of their mean size), and 0.04 eV at worst."], "search": "The learned potential PET-MAD relaxed 56 starts, and then 32 changes to the lowest. Some were set aside, as one of the slab's atoms left its site (1 start). Another learned potential relaxed the lowest again. DFT relaxed 5 of the proposed structures.", "reaction": "F(g) → F*", "its_energy_eV": {"covered": {"rev-vdW-DF2": -4.76, "r²SCAN+rVV10": -4.61, "optB88-vdW": -4.76, "RPBE": -4.07, "range": "0.69 eV, 15% of their mean size (0.15 eV without RPBE)", "signs": "agree"}, "clean": {"rev-vdW-DF2": -5.61, "r²SCAN+rVV10": -5.55, "optB88-vdW": -5.6, "RPBE": -5.22}}, "rise_from_the_clean_face_eV": {"rev-vdW-DF2": 0.86, "r²SCAN+rVV10": 0.94, "optB88-vdW": 0.83, "RPBE": 1.14, "range": "0.31 eV, 33% of their mean size (0.11 eV without RPBE)", "signs": "agree"}, "in_rev-vdW-DF2": {"bonded": "F to 1 Si", "bonded_on_the_clean_face": "F to 1 Si", "bonds_to_the_slab_Å": {"F1–Si(s)": [1.6]}, "bader_charge_e": -0.83, "work_function_eV": {"the_layer_alone": 6.56, "with_it": 6.72}, "to_the_nearest_spectators_Å": ["F1–F(l) 2.53", "F1–F(l) 2.62", "F1–F(l) 2.83"], "structure_Å": "F1 0.00 0.00 0.76; Si(s) -0.24 0.26 -0.81; F(l) -1.76 1.41 -0.38; F(l) 1.62 -1.91 0.00; F(l) -2.53 -1.13 1.34"}, "notes_on_the_results": {"doubts": ["F*, with the layer, moves an atom of the slab by about 1.84 Å, so it doesn't simply lie on the face as that was cut."]}, "run_times": ["a search for a fragment's layers with the learned potential PET-MAD (113 atoms): 2,383 s on 16 vCPUs (AMD EPYC).", "anneals by molecular dynamics, and relaxations with a learned potential, and not DFT (99 atoms): 101 s on one shared H100.", "relaxations with a learned potential, and not DFT, 2 runs (99 to 100 atoms): 3 s each on one shared H100.", "rev-vdW-DF2 relaxation of a slab in our DFT code, 10 runs (99 to 100 atoms): 56 to 191 s each on 16 vCPUs (AMD EPYC, Intel Xeon).", "rev-vdW-DF2 single point on a slab in our DFT code, with a search for lower electronic states, 3 runs (99 to 100 atoms): 22 to 610 s each on 16 vCPUs (AMD EPYC, Intel Xeon).", "a search for a fragment's poses with the learned potential PET-MAD (85 atoms): 51 s on 16 vCPUs (AMD EPYC).", "a search for a fragment's poses among spectators with the learned potential PET-MAD (100 atoms): 413 s on 16 vCPUs (AMD EPYC).", "r²SCAN+rVV10 single point on a slab in our DFT code, with a search for lower electronic states, 2 runs (99 to 100 atoms): 97 to 497 s each on 16 vCPUs (AMD EPYC, Intel Xeon).", "optB88-vdW single point on a slab in our DFT code, with a search for lower electronic states, 2 runs (99 to 100 atoms): 40 to 45 s each on 16 vCPUs (AMD EPYC).", "RPBE single point on a slab in our DFT code, with a search for lower electronic states, 2 runs (99 to 100 atoms): 29 to 30 s each on 16 vCPUs (AMD EPYC).", "rev-vdW-DF2 force constants of an adsorbate by finite differences in our DFT code (100 atoms): 66 s on 16 vCPUs (AMD EPYC)."]}